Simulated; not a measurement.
{"formula": "K2DyNpO6", "space_group": "Fm-3m", "property": "refractive index and optical absorption", "method": {"name": "r²SCAN by independent particles, moved to HSE06's gap, without excitons, local fields, phonons or spin–orbit coupling", "program": "our DFT code", "known_error": "We have no test with 4f electrons held in the core, and in our tests on 54 other crystals with direct gaps over 1.2 eV, it missed the refractive index measured below the gap by 3% on average."}, "notes": ["The onsets share the error of HSE06's gap. In our three tests on gaps that end in an empty f level, HSE06 without spin–orbit coupling lay 0 to 1.1 eV above the measured optical gap.", "Coordinates of k are in the reciprocal axes of the conventional cell.", "The remaining notes are on the crystal's structure and ground state.", "Dy is calculated as trivalent, with its 4f electrons held in the core, so their moment and levels are left out. Its PAW file is pslibrary's, regenerated with an added f projector that was set by agreement with VASP.", "Where empty 5f levels set the gap, that in r²SCAN can be far narrower than a hybrid functional's, and we haven't tested it against measurement.", "With spin–orbit coupling a gap in r²SCAN is usually too narrow, so it needn't be nearer the real one than the gap without.", "The ground state's values with spin–orbit coupling are our DFT code's without it, plus the changes that VASP finds in r²SCAN, since our DFT code can't add it with our PAW files that hold 4f electrons in the core."], "caution": "Some of these results are doubtful; see the notes after them.", "structure": {"cell": {"a": 8.518}, "sites": [["K", "8c", 0.25, 0.25, 0.25], ["Dy", "4a", 0, 0, 0], ["Np", "4b", 0.5, 0.5, 0.5], ["O", "24e", 0.2635, 0, 0]], "relaxed_in": "r²SCAN", "starting_structure": "a calculated one from the Alexandria database"}, "values": {"refractive_index_at_long_wavelengths": 2.02, "electronic_permittivity": 4.07, "refractive_index_at_589_nm": 2.09, "abbe_number": 18, "onset_of_direct_absorption_at_1_per_μm_eV": 3.94, "onset_above_band_gap_eV": 0.84, "onset_of_direct_absorption_at_10_per_μm_eV": 4.01, "direct_absorption_at_589_nm_per_μm": 0, "efficiency_of_an_ideal_solar_cell_0.5_μm_thick_by_direct_absorption_percent": 0.2}, "ground_state": {"method": "r²SCAN", "program": "our DFT code", "energy_above_hull_meV_per_atom": 12, "magnetic_order_without_4f_moments": "none"}, "notes_on_the_results": {"notes": ["Every transition is moved up by 1.69 eV, which makes the least direct gap 3.11 eV, as in HSE06. That is also its band gap, to within 0.02 eV.", "The transition across r²SCAN's least direct gap, at a point near k = (0.57, 0.48, 0), is forbidden or nearly so: its Kane energy 2|p|²/m is under 0.01 eV. No transition at that point up to 3.0 eV higher has a mean Kane energy of 1 eV.", "Direct absorption that is under 1 per μm, but can still matter in a thick piece, begins at the least direct gap of 3.11 eV.", "Up to 10 eV, the mean ε₂, smoothed by 0.1 eV, has 5 peaks, of which the lowest in energy and the most prominent are 5.3 at 4.3 eV, 5.5 at 5.9 eV, 5.9 at 7.2 eV and 4.3 at 9.6 eV.", "Sunlight (AM1.5G) offers 1.4 mA/cm² above the band gap of 3.10 eV, of which a film 500 nm thick on a mirror, with no reflection at its front, absorbs 0.1. With only the radiative loss of a perfect absorber with that gap, a film's efficiency would be 0.2%. That is as uncertain as the absorption near the edge.", "The shift exceeds the gap that it corrects, so the strength of the absorption near the edge is uncertain. With an empty 5f shell, the real absorption can begin far under HSE06's gap. UO₃'s begins about 1 eV under it (Wei et al., Chem. Sci. 16, 6744, 2025), and uranyl salts absorb from 2.5 eV (Skrodzki et al., Sci. Rep. 8, 11629, 2018), though our HSE06 gives UO₂F₂ a gap of 5.0 eV. If p, d or f levels of Np form a band edge, spin–orbit coupling mixes them, which can brighten a weak or forbidden transition, though not one that parity forbids. The 4f electrons of Dy are held in the core, so every transition from or to them is missing, and the real crystal can absorb light below these onsets. r²SCAN misplaces the f levels of Np, so the transitions from or to them are unreliable.", "Spin–orbit coupling, which is left out, narrows the least direct gap by an estimated 0.35 eV, and may move the onsets by as much. A solar cell's efficiency could be far from this one.", "The remaining notes are on the crystal's structure and ground state.", "The ground state's band edges weren't searched for again with spin–orbit coupling, so its gap with that may be too wide."]}, "run_times": {"this_property": ["Our DFT code, HSE06 single point with band energies (10 atoms, 5×5×5 k-mesh, bands at 4 k-points): 74 s on 16 vCPUs (Intel Xeon).", "Our DFT code, r²SCAN single point with independent-particle optics, 2 runs (10 atoms, 5×5×5 k-mesh): 8 s (1 k-point for the optics, 31 empty bands) and 50 s (50 empty bands, k·p interpolation between the k-points) on 4 vCPUs (Intel Xeon).", "Together these used 24 vCPU-minutes."]}}